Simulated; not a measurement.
{"formula": "Au2HfAl", "space_group": "Fm-3m", "property": "relaxed structure and ground state", "method": {"name": "PBEsol", "program": "dft", "in_general": "The crystal is relaxed with density functional theory in a plane-wave PAW code, using PBEsol, a GGA functional, with spin. DFT starts from a learned potential's guess (PET-MAD or PET-OMat) where that lies near the starting structure, and from the starting structure too where the guess goes far. A few collinear magnetic orders are tried wherever a moment survives, and the relaxation keeps the starting symmetry unless such an order lowers it. All this is at 0 K, for perfectly ordered crystals, without zero-point energy, spin–orbit coupling, a Hubbard U or long-range dispersion forces."}, "values": {"volume_Å3_per_atom": 17.49, "density_g_per_cm3": 14.23, "formation_energy_eV_per_atom": -0.536, "band_gap_eV": 0.0, "magnetic_order": "none"}, "structure": {"cell": {"a": 6.541}, "sites": [["Au", "8c", 0.25, 0.25, 0.25], ["Hf", "4a", 0, 0, 0], ["Al", "4b", 0.5, 0.5, 0.5]], "relaxed_in": "PBEsol", "starting_structure": "a calculated one from the Materials Project", "before_relaxation": {"space_group": "Fm-3m", "cell": {"a": 6.624}, "sites": [["Au", "8c", 0.25, 0.25, 0.25], ["Hf", "4a", 0, 0, 0], ["Al", "4b", 0.5, 0.5, 0.5]]}}, "notes_on_the_results": {"notes": ["Relaxed Au₂HfAl: space group Fm-3m, 4 atoms in the primitive cell, 17.49 Å³ per atom, 14.23 g/cm³", "Neighbours: Au has 4 Hf at 2.83 Å, 4 Al at 2.83 Å and 6 Au at 3.27 Å. Hf has 8 Au at 2.83 Å and 6 Al at 3.27 Å. Al has 8 Au at 2.83 Å and 6 Hf at 3.27 Å.", "Formation energy: −0.536 eV per atom, from fcc Au (space group Fm-3m), hcp Hf (space group P6_3/mmc) and fcc Al (space group Fm-3m).", "Magnetism: no moments. No lower state came from starting with parallel spins.", "Band gap (PBEsol): none, so it is a metal. The density of states at the Fermi level, averaged over about 0.1 eV, is 0.28 per eV per atom."]}, "run_times": {"this_calculation": ["PBEsol single point, 4 runs (4 atoms): from 3 s (5×5×5 k-mesh, spin-polarised) to 3 s (8×8×8 k-mesh, spin-polarised, light settings) on 4 vCPUs (AMD EPYC), summing to 12 s.", "PBEsol relaxation, 2 runs (4 atoms): 3 s (8×8×8 k-mesh, 5 steps) and 6 s (15×15×15 k-mesh, 4 steps) on 4 vCPUs (AMD EPYC).", "PBEsol single point with band energies (4 atoms, 9×9×9 k-mesh, bands at 108 k-points): 7 s on 4 vCPUs (AMD EPYC).", "Together these used 1.9 vCPU-minutes."]}}